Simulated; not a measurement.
{"formula": "Tl2Cr2SiTe6", "space_group": "C2/m", "property": "relaxed structure and formation energy", "method": {"name": "r²SCAN+rVV10", "program": "our DFT code"}, "notes": ["A learned potential took the relaxation's first steps, and DFT finished it. No distortion of lower symmetry was looked for, except any that an order of spins or orbitals brings, so the crystal may be unstable against one.", "The values with spin–orbit coupling rest on a further run, with no atom moved and the spins started along c. All the others leave it out. In our tests on six compounds, our DFT code and VASP differed by 0.01 eV per atom on average in the coupling's effect on the formation energy.", "The hull is built from a list of measured and predicted phases of these elements, in the same method. Most of those were relaxed by a learned potential and then loosely by DFT, which in a few left the potential's cell as it was.", "In our tests the cohesive energies of 22 transition metals missed by 0.4 eV per atom on average, and a compound carries its elements' errors in proportion.", "Without spin–orbit coupling, which lowers free atoms of Tl, Pb, Bi and Po, the cohesive energy is too high.", "The states at the Fermi level are averaged over about 0.1 eV.", "A label such as Te1 counts that element's sites, in the structure's order.", "Our list of phases has no other structure of this formula, so none was compared.", "r²SCAN+rVV10 can give a metal moments that are too large, or that the real one lacks, and can choose the wrong order."], "caution": "Some of these results are doubtful; see the notes after them.", "structure": {"cell": {"a": 6.901, "b": 11.996, "c": 8.211, "beta": 106.7}, "sites": [["Tl", "4g", 0, 0.1661, 0], ["Cr", "4h", 0, 0.3305, 0.5], ["Si", "2c", 0, 0, 0.5], ["Te", "4i", 0.2684, 0, 0.314], ["Te", "8j", 0.2315, 0.1631, 0.6899]], "relaxed_in": "r²SCAN+rVV10", "before_relaxation": {"source": "a calculated one from the Alexandria database", "space_group": "C2/m", "cell": {"a": 6.942, "b": 12.079, "c": 8.334, "beta": 106.15}, "sites": [["Tl", "4g", 0, 0.1647, 0], ["Cr", "4h", 0, 0.3307, 0.5], ["Si", "2c", 0, 0, 0.5], ["Te", "4i", 0.2738, 0, 0.3187], ["Te", "8j", 0.2288, 0.1661, 0.6844]]}}, "values": {"formation_energy_eV_per_atom": -0.301, "energy_above_hull_meV_per_atom": 56, "cohesive_energy_eV_per_atom": 3.21, "band_gap_eV": 0.0, "states_at_fermi_level_per_eV_per_atom": 0.19, "unenhanced_sommerfeld_coefficient_mJ_per_K2_per_mol_of_atoms": 0.44, "density_g_per_cm3": 6.66, "volume_Å3_per_atom": 29.59, "magnetic_order": "antiferromagnetic", "kind_of_order_is_decided_in_this_method": false, "net_moment_μB_per_formula_unit": 0.0, "formation_energy_with_spin_orbit_eV_per_atom": -0.278, "band_gap_with_spin_orbit_eV": 0.0, "states_at_fermi_level_with_spin_orbit_per_eV_per_atom": 0.21, "dimensions_of_bonding": 3, "is_polar": false, "nearest_neighbours_Å": {"Si–Te": 2.72, "Cr–Te": 2.74, "Tl–Te": 3.36}, "neighbours": {"Tl": "6 Te (2 at 3.36, 2 at 3.37 and 2 at 3.38 Å)", "Cr": "6 Te (2 at 2.74, 2 at 2.75 and 2 at 2.76 Å) [CrTe₆ octahedron, angles 85 to 94°]", "Si": "6 Te at 2.72 Å [SiTe₆ octahedron, angles 87 to 93°]", "Te1": "1 Si at 2.72 Å, 2 Cr at 2.76 Å and 2 Tl at 3.36 Å", "Te2": "1 Si at 2.72 Å, 2 Cr at 2.74 and 2.75 Å and 2 Tl at 3.37 and 3.38 Å"}, "shortest_distances_of_other_pairs_Å": {"Cr–Cr": 3.95, "Cr–Si": 3.96, "Tl–Tl": 3.98}, "lowest_mixture_of_other_formulas": [{"formula": "TlCrTe2", "space_group": "P-3m1", "share_of_atoms": 0.473, "formation_energy_eV_per_atom": -0.432, "structure_is_from": "the Materials Project"}, {"formula": "CrSiTe3", "space_group": "R-3", "share_of_atoms": 0.318, "formation_energy_eV_per_atom": -0.327, "structure_is_from": "the Materials Project"}, {"formula": "Tl2SiTe5", "space_group": "P4/mbm", "share_of_atoms": 0.145, "formation_energy_eV_per_atom": -0.201, "structure_is_by_analogy": true}, {"formula": "Tl3SiTe3", "space_group": "P-1", "share_of_atoms": 0.064, "formation_energy_eV_per_atom": -0.309, "structure_is_from": "the Materials Project"}], "energy_above_that_mixture_meV_per_atom": 56}, "notes_on_the_results": {"notes": ["Through its 6 Te, Tl shares edges with 3 Tl, 4 Cr and 2 Si, and corners with 4 Cr and 2 Si. Through its 6 Te, Cr shares edges with 4 Tl, 3 Cr and 3 Si, and corners with 4 Tl. Through its 6 Te, Si shares edges with 4 Tl and 6 Cr, and corners with 4 Tl.", "The formation energy is relative to hcp Tl, antiferromagnetic bcc Cr, diamond Si and trigonal Te.", "The magnetic order is undecided, since the lowest states are too close to rank with confidence."], "on_the_method": {"known_error": "On compounds with a large volume per atom in our tests, it missed measured formation enthalpies by 0.06 eV per atom and volumes by 1.7% on average. Its competing phases and elements may have used any of our builds. Put on one zero, their energies agreed within 0.13 meV per atom in nine of ten, but about one magnetic run in fifty ended in another state."}}, "run_times": {"relaxation_and_ground_state": ["The learned potential PET-OMat, first guess at the structure, which DFT may not use (11 atoms): 8 s on 4 vCPUs (AMD EPYC).", "Our DFT code, r²SCAN+rVV10 single point (11 atoms, 30 k-points, spin-polarised): 21 s on 4 vCPUs (Intel Xeon).", "Our DFT code, r²SCAN+rVV10 single point, 13 runs (spin-polarised, light settings): from 13 s (11 atoms, 180 k-points) to 92 s (44 atoms, 48 k-points) on 16 vCPUs, summing to 8.0 min.", "Our DFT code, r²SCAN+rVV10 relaxation, 6 runs (spin-polarised): from 25 s (11 atoms, 294 k-points, 2 steps) to 2.5 min (22 atoms, 160 k-points, 2 steps) on 16 vCPUs, summing to 8.9 min.", "Our DFT code, r²SCAN+rVV10 single point with band energies (22 atoms, 160 k-points, bands at 129 k-points, spin-polarised): 79 s on 16 vCPUs (AMD EPYC).", "Our DFT code, r²SCAN+rVV10 single point with density of states (22 atoms, 30 k-points, 240-point k-mesh for the density of states, spin-polarised): 51 s on 16 vCPUs (Intel Xeon).", "Our DFT code, r²SCAN+rVV10+SOC single point with density of states (22 atoms, 30 k-points, 240-point k-mesh for the density of states): 3.6 min on 16 vCPUs (Intel Xeon).", "Together these used 6.1 vCPU-hours."]}}